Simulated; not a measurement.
{"formula": "Sr5SnSe6", "space_group": "C2/m", "property": "Mössbauer parameters", "of": {"nucleus": "119Sn"}, "method": {"name": "r²SCAN+rVV10", "program": "dft", "known_error": "In our tests its isomer shifts missed 27 measured ones by 0.12 mm/s on average, and its splittings were typically a quarter off, and too large for tin(II)."}, "notes": ["The parameters are for atoms at rest. Velocities are for the γ ray of 23.87 keV. The splitting has the sign of eQVzz, for the excited level's tabulated quadrupole moment Q of −132 mb (Stone, IAEA, INDC(NDS)-0833, 2021).", "The isomer shift is against CaSnO₃ or SnO₂, from the density at the nucleus by a straight line that is fitted to the measured shifts of 27 sites. How well it ranks similar crystals hasn't been tested.", "Spin–orbit coupling is left out, which can move the gradients at and beside Sn. In our tests it moved some heavy elements' by next to nothing, and Bi's in Bi₂Se₃ by over half.", "Where the asymmetry is near 1, the signs and Vzz's axis say little.", "The remaining notes are on the crystal's structure and ground state.", "The gap in r²SCAN+rVV10 is typically 20 to 30% too narrow, by our tests."], "values": {"sites": {"Sn": {"isomer_shift_mm_per_s": 4.01, "quadrupole_splitting_mm_per_s": 0.0, "Vzz_1e21_V_per_m2": 0.024, "asymmetry": 0.86, "Vzz_axis": "along b"}}}, "structure": {"cell": {"a": 7.608, "b": 13.177, "c": 7.607, "beta": 109.46}, "sites": [["Sr", "2a", 0, 0, 0], ["Sr", "4g", 0, 0.3343, 0], ["Sr", "4h", 0, 0.1669, 0.5], ["Sn", "2d", 0, 0.5, 0.5], ["Se", "4i", 0.2522, 0, 0.7477], ["Se", "8j", 0.2479, 0.3349, 0.7483]], "relaxed_in": "r²SCAN+rVV10", "starting_structure": "a calculated one from the Alexandria database"}, "ground_state": {"method": "r²SCAN+rVV10", "program": "dft", "energy_above_hull_meV_per_atom": 24, "magnetic_order": "none"}, "notes_on_the_results": {"notes": ["By Löwdin's projections, Sn's valence shell holds 1.90 s and 1.56 p electrons, of which the p orbital along the axis of Vzz holds 0.52 electrons, and the two across it 0.52 each on average. These counts move charge from anions to cations, so they compare only between sites with like neighbours, and to about 0.03 electron. In our tests an imbalance of under 0.2 electron followed the gradient poorly. In a few test crystals an s electron was worth about +3.6 mm/s of shift, and a p electron −0.4."]}, "run_times": {"this_property": ["r²SCAN+rVV10 single point with electric field gradients (12 atoms, 5×5×5 k-mesh): 10 s on 16 vCPUs (AMD EPYC).", "r²SCAN+rVV10 single point (12 atoms, 5×5×5 k-mesh): 16 s on 16 vCPUs (AMD EPYC).", "Together these used 6.9 vCPU-minutes."]}}